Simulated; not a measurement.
{"formula": "NpIr2", "space_group": "Fd-3m", "property": "orbital make-up of the electronic states", "method": {"name": "r²SCAN, with Löwdin's projections of the states", "program": "our DFT code", "known_error": "In our tests on 61 crystals, our DFT code and VASP agreed within 0.05 eV on a centre and 1 point on a share nine times in ten, but another choice of orbitals often changes a share by 10 to 60% of itself, and typically moves a centre by 0.1 eV, or by 0.3 for an early metal's d and 0.7 for a metal's p."}, "notes": ["Our DFT code projects the states on free atoms' orbitals, made orthogonal by Löwdin's method, and our own script averages over energy, so counts and shares are approximate.", "A shell's centre is the mean energy of the middle 80% of its filled states, over all its element's atoms, and its marks are the means around their 10% and 90% points. Its count includes its share of the bonds, so a formally empty shell has one too.", "Energies are from the Fermi level, and states are counted down to −12 eV, or −17 for Np 6d. A shell may have gaps between its marks, so its centre is a mean and needn't be a level. Weight in a distant band can pull a mark far out, and the centre too.", "In reality the 5f states of Np are much changed by spin–orbit coupling and by correlation, which are left out, so their figures are only a rough guide.", "Densities of states are of both spins, and are converged to about 5%, except beside narrow peaks and in dips. Those at the Fermi level are averaged over about 0.1 eV, so beside a steep edge they take in its tail.", "The rest of the states lies in shells that aren't named, such as most elements' outer s, or in no orbital, as between the atoms. Most metals' empty p shells aren't projected on, so their neighbours' counts and shares take in part of that weight.", "The d shell of Np is wide enough to take in part of the neighbours' states, so its weight in the filled states and at the Fermi level can be too high.", "These states are calculated without spin–orbit coupling, which would split Ir 5d.", "The remaining notes are on the crystal's structure and ground state.", "A partly filled 5f shell has several states in r²SCAN, and a calculation can end in one that is up to 0.1 eV per atom above the lowest, with another gap and another ranking of the magnetic orders. In our tests, r²SCAN's volumes for metals with moments on uranium, plutonium or americium ran from 6% too small to 15% too large.", "The ground state's moments on neptunium are the spins alone, without the orbital moments that spin–orbit coupling brings. The real moments on neptunium, and their order, may be quite different, and in many such metals they vanish.", "DFT can miss strong correlation in the 5f bands of neptunium, so the real states at the Fermi level may be quite different.", "r²SCAN can give a metal moments that are too large, or that the real one lacks, and can choose the wrong order."], "values": {"filled_shells": {"Np 6d": {"electrons_per_atom": 2.5, "centre_eV": -3.38, "lower_mark_eV": -6.0, "upper_mark_eV": -0.8}, "Np 5f": {"electrons_per_atom": 4.1, "centre_eV": -1.11, "lower_mark_eV": -2.6, "upper_mark_eV": -0.3}, "Ir 5d": {"electrons_per_atom": 7.8, "centre_eV": -3.25, "lower_mark_eV": -5.6, "upper_mark_eV": -1.0}}, "states_at_the_fermi_level_per_eV_per_atom": 1.17, "mean_states_per_eV_per_atom_in_ranges_from_the_fermi_level": {"−1.5 to 0 eV": 1.42, "−0.3 to 0 eV": 0.99, "0 to 0.3 eV": 1.11, "0 to 1.5 eV": 1.24}, "shares_at_the_fermi_level_percent": {"Ir 5d": 42, "Np 5f": 39, "Np 6d": 12, "the rest": 7}, "states_at_the_fermi_level_per_eV_per_atom_of_its_element": {"Np 6d": 0.42, "Np 5f": 1.38, "Ir 5d": 0.73}}, "structure": {"origin_choice": 2, "cell": {"a": 7.569}, "sites": [["Np", "8a", 0.125, 0.125, 0.125], ["Ir", "16d", 0.5, 0.5, 0.5]], "relaxed_in": "r²SCAN", "starting_structure": "a measured one from the Crystallography Open Database"}, "ground_state": {"method": "r²SCAN", "program": "our DFT code", "energy_above_hull_meV_per_atom": 0, "magnetic_order": "ferromagnetic"}, "notes_on_the_results": {"notes": ["Within 1.5 eV of the Fermi level the density of states, per eV and atom and averaged over about 0.1 eV, is highest (2.53) at the lower end of that range. Within 1.5 eV of the Fermi level it is lowest (0.87) at −0.30 eV."]}, "run_times": {"this_property": ["Our DFT code, r²SCAN single point with density of states (6 atoms, 8×8×8 k-mesh, 15×15×15 k-mesh for the density of states, spin-polarised): 42 s on 4 vCPUs (AMD EPYC)."]}}